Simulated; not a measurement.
{"series": "Core levels of the products of the adsorption of Si2H6 on the bare (100) faces of group IV", "what_changes": "the crystal", "about": "These values are gathered from the members' own records, and the series may have further members that aren't given here. A pair of members is compared in the methods that have both. The methods disagree on it if two put it in opposite orders, each by more than any stated margin, and it's otherwise too close to tell if one is within that margin. Signs are counted likewise. A percentage is null where the mean size is within the margin. Agreement between methods doesn't show that they're right.", "quantities": [{"quantity": "Si 2p3/2 binding energy from the clean face's vacuum level, in eV", "methods_and_checks": ["Plane-wave PAW DFT in VASP 6.6.1, as the difference of total energies with and without a core hole, corrected on a surface for the hole's periodic images. Each functional takes the same structure, which r²SCAN+rVV10 in our DFT code relaxed, mostly from a learned potential's proposal. Each element's binding energies are tied to one measured line, so the functionals' agreement on their size shows little, and it's their changes between members that test them. The runs have a frozen core, and on our test molecules r²SCAN's 2p shifts of Al, Si, P and S were on average 6 to 7% larger than all-electron PySCF's, by up to 0.6 eV, and some metals' were off by as large a share or more. A small shift whose initial- and final-state parts nearly cancel can be off by a larger one. A member with unlike atoms of an element gives the sort that its note names. Unless the quantity names an element, that atom can be of another element from one member to the next, as the one that binds comes first. Outside metals each face has its own zero, its vacuum level, so a change of binding energy between faces includes that of their potentials, and spectra wouldn't show it as it stands. Members can differ in their site and coverage, and their own records have the known errors."], "members": [{"member": "bare Si(100), with buckled dimers (p(2×2))", "note": "2p3/2 of Si in SiH3, bonded to 3 H, and to Si of the surface; its sort is unchecked against measurements", "r²SCAN": 104.93, "HSE06": 104.94, "PBEsol": 104.91}, {"member": "bare Si₀.₅Ge₀.₅(100), with buckled dimers (p(2×2))", "note": "2p3/2 of Si in SiH3, bonded to 3 H, and to Si of the surface; its sort is unchecked against measurements", "r²SCAN": 104.8, "HSE06": 104.79, "PBEsol": 104.77}, {"member": "bare Ge(100), with buckled dimers (p(2×2))", "note": "2p3/2 of Si in SiH3, bonded to 3 H, and to Ge of the surface; its sort is unchecked against measurements", "r²SCAN": 104.73, "HSE06": 104.72, "PBEsol": 104.7}], "agreement": {"margin": 0.1, "all methods": {"on_each_member's_sign": {"agree": 3, "disagree": 0}, "on_each_pair's_order": {"agree": 2, "disagree": 0, "too_close_to_tell": 1}}, "HSE06 against r²SCAN": {"on_each_member's_sign": {"agree": 3, "disagree": 0}, "on_each_pair's_order": {"agree": 2, "disagree": 0, "too_close_to_tell": 1}, "mean_difference": -0.00333, "mean_absolute_difference_as_percent_of_the_mean_size": 0.0, "mean_absolute_difference_in_changes_between_members_as_percent_of_their_mean_size": 10.0}, "PBEsol against r²SCAN": {"on_each_member's_sign": {"agree": 3, "disagree": 0}, "on_each_pair's_order": {"agree": 2, "disagree": 0, "too_close_to_tell": 1}, "mean_difference": -0.0267, "mean_absolute_difference_as_percent_of_the_mean_size": 0.0, "mean_absolute_difference_in_changes_between_members_as_percent_of_their_mean_size": 5.0}}}, {"quantity": "shift from free Si2H6's Si bonded to 3 H and Si, in eV", "methods_and_checks": ["Plane-wave PAW DFT in VASP 6.6.1, as the difference of total energies with and without a core hole, corrected on a surface for the hole's periodic images. Each functional takes the same structure, which r²SCAN+rVV10 in our DFT code relaxed, mostly from a learned potential's proposal. Each element's binding energies are tied to one measured line, so the functionals' agreement on their size shows little, and it's their changes between members that test them. The runs have a frozen core, and on our test molecules r²SCAN's 2p shifts of Al, Si, P and S were on average 6 to 7% larger than all-electron PySCF's, by up to 0.6 eV, and some metals' were off by as large a share or more. A small shift whose initial- and final-state parts nearly cancel can be off by a larger one. A member with unlike atoms of an element gives the sort that its note names. Unless the quantity names an element, that atom can be of another element from one member to the next, as the one that binds comes first. Outside metals each face has its own zero, its vacuum level, so a change of binding energy between faces includes that of their potentials, and spectra wouldn't show it as it stands. Members can differ in their site and coverage, and their own records have the known errors."], "members": [{"member": "bare Si(100), with buckled dimers (p(2×2))", "note": "2p3/2 of Si in SiH3, bonded to 3 H, and to Si of the surface; counted from free Si2H6's Si bonded to 3 H and Si; its sort is unchecked against measurements", "r²SCAN": -1.65, "HSE06": -1.66, "PBEsol": -1.71}, {"member": "bare Si₀.₅Ge₀.₅(100), with buckled dimers (p(2×2))", "note": "2p3/2 of Si in SiH3, bonded to 3 H, and to Si of the surface; counted from free Si2H6's Si bonded to 3 H and Si; its sort is unchecked against measurements", "r²SCAN": -1.78, "HSE06": -1.8, "PBEsol": -1.85}, {"member": "bare Ge(100), with buckled dimers (p(2×2))", "note": "2p3/2 of Si in SiH3, bonded to 3 H, and to Ge of the surface; counted from free Si2H6's Si bonded to 3 H and Si; its sort is unchecked against measurements", "r²SCAN": -1.85, "HSE06": -1.88, "PBEsol": -1.92}], "agreement": {"margin": 0.1, "all methods": {"on_each_member's_sign": {"agree": 3, "disagree": 0}, "on_each_pair's_order": {"agree": 2, "disagree": 0, "too_close_to_tell": 1}}, "HSE06 against r²SCAN": {"on_each_member's_sign": {"agree": 3, "disagree": 0}, "on_each_pair's_order": {"agree": 2, "disagree": 0, "too_close_to_tell": 1}, "mean_difference": -0.02, "mean_absolute_difference_as_percent_of_the_mean_size": 1.1, "mean_absolute_difference_in_changes_between_members_as_percent_of_their_mean_size": 10.0}, "PBEsol against r²SCAN": {"on_each_member's_sign": {"agree": 3, "disagree": 0}, "on_each_pair's_order": {"agree": 2, "disagree": 0, "too_close_to_tell": 1}, "mean_difference": -0.0667, "mean_absolute_difference_as_percent_of_the_mean_size": 3.8, "mean_absolute_difference_in_changes_between_members_as_percent_of_their_mean_size": 5.0}}}, {"quantity": "shift from the substrate's own line, of a surface atom that the species has changed, in eV", "methods_and_checks": ["Plane-wave PAW DFT in VASP 6.6.1, as the difference of total energies with and without a core hole, corrected on a surface for the hole's periodic images. Each functional takes the same structure, which r²SCAN+rVV10 in our DFT code relaxed, mostly from a learned potential's proposal. Each element's binding energies are tied to one measured line, so the functionals' agreement on their size shows little, and it's their changes between members that test them. The runs have a frozen core, and on our test molecules r²SCAN's 2p shifts of Al, Si, P and S were on average 6 to 7% larger than all-electron PySCF's, by up to 0.6 eV, and some metals' were off by as large a share or more. A small shift whose initial- and final-state parts nearly cancel can be off by a larger one. A member with unlike atoms of an element gives the sort that its note names. Unless the quantity names an element, that atom can be of another element from one member to the next, as the one that binds comes first. Outside metals each face has its own zero, its vacuum level, so a change of binding energy between faces includes that of their potentials, and spectra wouldn't show it as it stands. Members can differ in their site and coverage, and their own records have the known errors."], "members": [{"member": "bare Si(100), with buckled dimers (p(2×2))", "note": "2p3/2 of surface Si bonded to 3 Si, and to Si of the species; its sort is unchecked against measurements", "r²SCAN": -0.08, "HSE06": -0.07, "PBEsol": -0.05}, {"member": "bare Si₀.₅Ge₀.₅(100), with buckled dimers (p(2×2))", "note": "3d5/2 of surface Ge bonded to 2 Si and Ge, and to Si of the species; its sort is unchecked against measurements", "r²SCAN": 0.11, "HSE06": 0.14, "PBEsol": 0.11}, {"member": "bare Ge(100), with buckled dimers (p(2×2))", "note": "3d5/2 of surface Ge bonded to 3 Ge, and to Si of the species; its sort is unchecked against measurements", "r²SCAN": -0.13, "HSE06": -0.11, "PBEsol": -0.11}], "agreement": {"margin": 0.1, "all methods": {"on_each_member's_sign": {"agree": 2, "disagree": 0, "too_close_to_tell": 1}, "on_each_pair's_order": {"agree": 2, "disagree": 0, "too_close_to_tell": 1}}, "HSE06 against r²SCAN": {"on_each_member's_sign": {"agree": 2, "disagree": 0, "too_close_to_tell": 1}, "on_each_pair's_order": {"agree": 2, "disagree": 0, "too_close_to_tell": 1}, "mean_difference": 0.02, "mean_absolute_difference_as_percent_of_the_mean_size": 18.8, "mean_absolute_difference_in_changes_between_members_as_percent_of_their_mean_size": 8.3}, "PBEsol against r²SCAN": {"on_each_member's_sign": {"agree": 2, "disagree": 0, "too_close_to_tell": 1}, "on_each_pair's_order": {"agree": 2, "disagree": 0, "too_close_to_tell": 1}, "mean_difference": 0.0167, "mean_absolute_difference_as_percent_of_the_mean_size": 15.6, "mean_absolute_difference_in_changes_between_members_as_percent_of_their_mean_size": 12.5}}}]}